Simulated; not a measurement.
{"formula": "Pb7Bi4Se13", "space_group": "C2/m", "property": "band gap", "method": {"name": "HSE06, without phonons or spin–orbit coupling, but for the values that name the coupling", "program": "dft", "known_error": "In our tests on 56 compounds of Tl, Pb or Bi, HSE06 without spin–orbit coupling missed the measured gap by 0.5 eV on average, and was usually too wide."}, "notes": ["The change that spin–orbit coupling makes to the gap is from HSE06 made self-consistent with it.", "The gap with the coupling is the one to compare with measurement.", "In our tests on 16 gaps under 4 eV, HSE06 with the coupling was 0.2 eV narrower than measured on average, and it can be 1 eV narrower in an ionic crystal.", "Coordinates of k are in the reciprocal axes of the conventional cell.", "The remaining notes are on the crystal's structure and ground state.", "The ground state's band edges weren't searched for again with spin–orbit coupling, so its gap with that may be too wide. The ground state's two gaps alone don't show whether spin–orbit coupling has inverted the bands."], "caution": "Some of these results are doubtful; see the notes after them.", "values": {"band_gap_eV": 0.95, "gap_type": "direct", "valence_top_at": "zone-boundary point k = (1, 0, −0.5)", "conduction_bottom_at": "zone-boundary point k = (1, 0, −0.5)", "least_direct_gap_eV": 0.95, "band_gap_with_spin_orbit_eV": 0.33, "least_direct_gap_with_spin_orbit_eV": 0.33}, "measured": ["The measured optical gap is 0.23 eV, at an unstated temperature, by diffuse reflectance, taken here to be of the form with space group C2/m (Olvera et al., Inorganic Chemistry, 2014).", "A measured optical gap includes the effect of vibrations, which usually narrow it, by as much as 1 eV in the widest gaps. The exciton's binding lowers it too, and only some calculations include that. It can lie above a calculated one where the gap is indirect or forbidden, or where it is read from a Tauc plot, which depends on the kind of transition that is assumed.", "Measured: band gap 0.29 eV (monoclinic)."], "structure": {"cell": {"a": 14.072, "b": 4.229, "c": 23.654, "beta": 96.79}, "sites": [["Pb", "2a", 0, 0, 0], ["Pb", "4i", 0.1472, 0, 0.5414], ["Pb", "4i", 0.2611, 0, 0.2844], ["Pb", "4i", 0.4799, 0, 0.163], ["Bi", "4i", 0.2571, 0, 0.9138], ["Bi", "4i", 0.4407, 0, 0.6234], ["Se", "2d", 0, 0.5, 0.5], ["Se", "4i", 0.0784, 0, 0.6518], ["Se", "4i", 0.1207, 0, 0.1178], ["Se", "4i", 0.1514, 0, 0.8071], ["Se", "4i", 0.2082, 0, 0.408], ["Se", "4i", 0.3672, 0, 0.0402], ["Se", "4i", 0.3834, 0, 0.7314]], "relaxed_in": "r²SCAN+rVV10", "starting_structure": "a calculated one from the Materials Project"}, "ground_state": {"method": "r²SCAN+rVV10", "program": "dft", "energy_above_hull_meV_per_atom": 6, "band_gap_eV": 0.77, "band_gap_with_spin_orbit_eV": 0.2, "magnetic_order": "none"}, "notes_on_the_results": {"notes": ["In so narrow a gap the coupling may have inverted the bands, which this calculation doesn't check."]}, "run_times": {"this_property": ["HSE06 single point with band energies, 2 runs (24 atoms): 75 s (15 k-points, bands at 9 k-points) and 2.7 min (20 k-points, bands at 7 k-points) on 32 vCPUs (AMD EPYC).", "HSE06+SOC single point with band energies, 3 runs (24 atoms, 15 k-points): from 6.6 min to 11 min (both of those: bands at 5 k-points) on 32 vCPUs (AMD EPYC), summing to 25 min.", "Together these used 15 vCPU-hours."]}}